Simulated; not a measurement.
{"formula": "Ca4Ru2O9", "space_group": "P2_1/c", "property": "surface energy and band edges", "of": {"face": "(1 0 0)", "termination": "half a plane of Ca, with O at 0.80 Å and Ca at 1.08 Å beneath it as cut"}, "method": {"name": "r²SCAN on a slab, with HSE06 for the band edges that are marked so", "program": "dft", "known_error": "Magnets with a gap are untested, and on ten faces of other crystals ionisation energies were on average 0.8 eV too low in r²SCAN and 0.4 eV off in HSE06, and up to 1.7 and 1.1 too low."}, "notes": ["The slab was started in the crystal's magnetic order, and no other was tried at the face.", "The band edges are the crystal's own, and leave out the face's states in the gap.", "The moments are sizes, for each element's outermost atoms, however deep those lie. Each is within a sphere whose radius is about 0.4 of its atom's shortest bond, so a change in that bond at the face changes the value by that alone.", "The cut leaves half of one plane on each side, and a face that ends in a whole plane can have very different values.", "The cut breaks 25.8 Ca–O (2.23 to 2.68 Å) bonds per nm², for the two new faces together.", "The slab's atoms weren't shaken in DFT, so any distortion that orders the orbitals at the face may have been missed. In our tests with a U on six faces whose ions have a choice of orbitals, shaking lowered two surface energies, by 12 and 23%.", "The slab is bare and stoichiometric. A learned potential (PET-OMat) chose its cut and starting positions, from which r²SCAN relaxed it, with its middle held. A reconstruction may have been missed.", "The remaining notes are on the crystal's structure and ground state.", "r²SCAN can choose the wrong magnetic order, or give one to a crystal that really has none."], "caution": "The crystal's structure or ground state is in some doubt; see the notes after the results.", "structure": {"cell": {"a": 13.525, "b": 5.683, "c": 9.541, "beta": 90.92}, "sites": [["Ca", "2a", 0, 0, 0], ["Ca", "2b", 0.5, 0, 0], ["Ca", "4e", 0.0799, 0.0596, 0.332], ["Ca", "4e", 0.2553, 0.5631, 0.512], ["Ca", "4e", 0.4085, 0.059, 0.6641], ["Ru", "4e", 0.1689, 0.5033, 0.1734], ["Ru", "4e", 0.3299, 0.0064, 0.3395], ["O", "4e", 0.0588, 0.1767, 0.6091], ["O", "4e", 0.0938, 0.717, 0.6499], ["O", "4e", 0.1291, 0.0395, 0.8594], ["O", "4e", 0.2151, 0.535, 0.9709], ["O", "4e", 0.2503, 0.2043, 0.2009], ["O", "4e", 0.2847, 0.7062, 0.2363], ["O", "4e", 0.3679, 0.2175, 0.9349], ["O", "4e", 0.4049, 0.6815, 0.966], ["O", "4e", 0.4403, 0.0367, 0.2191]], "relaxed_in": "r²SCAN", "starting_structure": "a guess, made by putting other elements into another crystal's structure, and relaxing or resizing it with learned potentials", "slab": {"atoms": 120, "thickness_A": 27.0, "surface_cell": {"a": 5.68, "b": 9.54, "gamma": 90.0}}}, "values": {"surface_energy_J_per_m2": 1.34, "ionisation_energy_eV": 2.94, "electron_affinity_eV": 1.65, "ionisation_energy_hse06_eV": 3.81, "electron_affinity_hse06_eV": 1.25, "gap_at_face_eV": 0.99, "filled_surface_states_above_valence_top_eV": 0.16, "empty_surface_states_below_conduction_bottom_eV": 0.15, "tensile_surface_stress_averaged_over_directions_N_per_m": 0.6, "outer_atoms_move_out_from_slab_middle_A": {"Ca": -0.11}, "moment_within_spheres_of_topmost_atoms_μB": {"Ru": 1.37}, "their_moment_within_spheres_in_the_crystal_μB": {"Ru": 1.45}}, "ground_state": {"method": "r²SCAN", "program": "dft", "energy_above_hull_meV_per_atom": 0, "magnetic_order": "antiferromagnetic"}, "notes_on_the_results": {"notes": ["Another cut of this face gives 1.29 J/m².", "The remaining notes are on the crystal's structure and ground state.", "Without a U, the gap in r²SCAN of a compound with moments on an open d shell can be several times too narrow.", "The ground state leaves out spin–orbit coupling, which is strong on Ru, and can change or remove the moments, and with them the order and any gap."]}, "run_times": {"this_property": ["The learned potential PET-OMat, first guess at the structure, which DFT may not use (60 atoms): 15 s on 4 vCPUs (AMD EPYC).", "The learned potential PET-OMat, screening and relaxations of candidate slabs, 7 runs: from 10 s (at most 96 atoms) to 32 min (at most 200 atoms, 12 faces) on 16 vCPUs (AMD EPYC), summing to 47 min.", "r²SCAN single point, 25 runs (spin-polarised): from 36 s (60 atoms, 6 k-points, cell with vacuum) to 18 min (180 atoms, 15 k-points, cell with vacuum) on 16 vCPUs (AMD EPYC), summing to 2.0 h.", "r²SCAN single point, 2 runs (180 atoms, 40 k-points, spin-polarised, cell with vacuum): 12 to 30 min each on 32 vCPUs.", "r²SCAN relaxation in a fixed cell, 10 runs (spin-polarised, cell with vacuum): from 47 s (60 atoms, 6 k-points, 5 steps) to 14 min (180 atoms, 8 k-points, 6 steps) on 16 vCPUs, summing to 64 min.", "r²SCAN single point with band energies, 6 runs (spin-polarised): from 32 s (60 atoms, 12 k-points, bands at 1 k-point) to 31 min (180 atoms, 15 k-points, bands at 22 k-points, cell with vacuum) on 16 vCPUs (AMD EPYC), summing to 1.7 h.", "HSE06 single point with band energies (60 atoms, 8 k-points, bands at 2 k-points, spin-polarised): 1.8 min on 32 vCPUs (AMD EPYC).", "HSE06 single point, 5 runs (spin-polarised, cell with vacuum): from 3.9 min (60 atoms, 6 k-points) to 17 min (120 atoms, 6 k-points) on 16 vCPUs (AMD EPYC), summing to 42 min.", "Together these used 123 vCPU-hours.", "These runs were for 6 cuts of its faces together."]}}